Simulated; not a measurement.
{"formula": "Zr4PtC2", "space_group": "Cmcm", "property": "electric field gradients and quadrupole couplings", "method": {"name": "r²SCAN", "program": "dft", "known_error": "These runs use's own PAW data, which differ from the ground state's."}, "notes": ["The gradients are for atoms at rest. Vzz is the tensor's principal value of largest size. A coupling is the size of eQVzz/h, for the isotope's tabulated quadrupole moment Q (Stone, IAEA, INDC(NDS)-0833, 2021). A site's number counts its element's sites in the structure's order.", "Spin–orbit coupling is left out, which can move the gradients at and beside Pt. In our tests it moved some heavy elements' by next to nothing, and Bi's in Bi₂Se₃ by over half.", "We haven't compared a gradient at Pt with measurement, so the known error doesn't cover it."], "caution": "Some of these results are doubtful; see the notes after them.", "structure": {"cell": {"a": 3.392, "b": 11.308, "c": 12.021}, "sites": [["Zr", "4a", 0, 0, 0], ["Zr", "4c", 0, 0.4289, 0.25], ["Zr", "8f", 0, 0.2665, 0.6075], ["Pt", "4c", 0, 0.1093, 0.25], ["C", "8f", 0, 0.3647, 0.0589]], "relaxed_in": "r²SCAN", "starting_structure": "a calculated one from the Alexandria database"}, "values": {"sites": {"Zr1": {"Vzz_1e21_V_per_m2": 12.4, "asymmetry": 0.12, "isotope": "91Zr", "quadrupole_coupling_size_MHz": 52.7, "highest_NQR_line_MHz": 15.8}, "Zr2": {"Vzz_1e21_V_per_m2": -7.86, "asymmetry": 0.7, "isotope": "91Zr", "quadrupole_coupling_size_MHz": 33.5, "highest_NQR_line_MHz": 9.31}, "Zr3": {"Vzz_1e21_V_per_m2": 3.21, "asymmetry": 0.1, "isotope": "91Zr", "quadrupole_coupling_size_MHz": 13.7, "highest_NQR_line_MHz": 4.09}, "Pt": {"Vzz_1e21_V_per_m2": -35.8, "asymmetry": 0.8, "Vzz_axis": "along c"}, "C": {"Vzz_1e21_V_per_m2": 0.22, "asymmetry": 0.24}}}, "ground_state": {"method": "r²SCAN", "program": "dft", "energy_above_hull_meV_per_atom": 30, "magnetic_order": "none"}, "notes_on_the_results": {"notes": ["By Löwdin's projections in the DFT code, Pt's d orbitals hold 8.85 electrons, and dxy + dx²−y² − (dxz + dyz)/2 − dz² is −0.02, with z along the axis of Vzz. These counts move charge from anions to cations, so they compare only between sites with like neighbours, and to about 0.03 electron. A positive imbalance makes Vzz more positive, but uneven p orbitals, which aren't counted, often outweigh it.", "The gradient at Pt is what is left of large parts that cancel.", "At Zr1, Zr2, Zr3 and C, a coarser mesh of k-points may change the gradient by up to a quarter, or by 0.04 × 10²¹ V/m² where it is small."]}, "run_times": {"this_property": ["r²SCAN single point with electric field gradients (14 atoms, 900 k-points): 1.8 min on 4 vCPUs (Intel Xeon).", "r²SCAN single point with electric field gradients on a coarser k-mesh as a check (14 atoms, 450 k-points): 63 s on 4 vCPUs (Intel Xeon).", "r²SCAN single point (14 atoms, 450 k-points): 14 s on 16 vCPUs (AMD EPYC).", "Together these used 15 vCPU-minutes."]}}